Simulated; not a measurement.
{"formula": "C22H28Br2N4O2PdS2", "space_group": "P-1", "property": "band gap", "method": {"name": "HSE06, without phonons or spin–orbit coupling, but for the values that name the coupling", "program": "dft", "known_error": ""}, "notes": ["If this gap lies between the filled and the empty d levels of Pd, excitations within that shell can absorb light far below it.", "Coordinates of k are in the reciprocal axes of the conventional cell."], "structure": {"cell": {"a": 8.309, "b": 8.757, "c": 9.754, "alpha": 104.85, "beta": 111.67, "gamma": 97.53}, "sites": [["N", "2i", 0.0813, 0.2746, 0.6711], ["N", "2i", 0.1278, 0.9586, 0.3781], ["H", "2i", 0.0035, 0.2611, 0.557], ["H", "2i", 0.1517, 0.0512, 0.337], ["H", "2i", 0.1396, 0.5713, 0.6346], ["H", "2i", 0.1562, 0.5569, 0.14], ["H", "2i", 0.2131, 0.4832, 0.868], ["H", "2i", 0.2638, 0.4465, 0.5673], ["H", "2i", 0.2477, 0.759, 0.0272], ["H", "2i", 0.3543, 0.3718, 0.8139], ["H", "2i", 0.3423, 0.577, 0.4108], ["H", "2i", 0.3805, 0.208, 0.4304], ["H", "2i", 0.4177, 0.7386, 0.8719], ["H", "2i", 0.4422, 0.7374, 0.7004], ["H", "2i", 0.4658, 0.0276, 0.8157], ["H", "2i", 0.4564, 0.3862, 0.1928], ["Pd", "1a", 0, 0, 0], ["C", "2i", 0.0247, 0.1619, 0.7225], ["C", "2i", 0.2338, 0.4148, 0.7675], ["C", "2i", 0.2376, 0.9693, 0.5289], ["C", "2i", 0.2568, 0.522, 0.6726], ["C", "2i", 0.2786, 0.6532, 0.2087], ["C", "2i", 0.3312, 0.7653, 0.145], ["C", "2i", 0.3838, 0.6641, 0.3613], ["C", "2i", 0.4034, 0.1032, 0.6139], ["C", "2i", 0.425, 0.6605, 0.7682], ["C", "2i", 0.4585, 0.2141, 0.5495], ["C", "2i", 0.4898, 0.8857, 0.2326], ["O", "2i", 0.1999, 0.8717, 0.5897], ["S", "2i", 0.1414, 0.1733, 0.9112], ["Br", "2i", 0.063, 0.2472, 0.2206]], "relaxed_in": "r²SCAN+rVV10", "starting_structure": "a measured one from the Crystallography Open Database"}, "values": {"band_gap_eV": 3.17, "gap_type": "indirect, but nearly direct", "valence_top_at": "zone-boundary point k = (0, 0.5, −0.5)", "conduction_bottom_at": "zone-boundary point k = (0.5, 0, 0)", "least_direct_gap_eV": 3.19, "least_direct_gap_at": "zone-boundary point k = (0, 0.5, −0.5)", "band_gap_with_spin_orbit_eV": 3.16}, "ground_state": {"method": "r²SCAN+rVV10", "program": "dft", "energy_above_hull_meV_per_atom": 165, "band_gap_eV": 2.21, "magnetic_order": "none"}, "notes_on_the_results": {"notes": ["The gap with spin–orbit coupling is HSE06's, less the 0.01 eV that the coupling takes from the gap in r²SCAN on this structure.", "The remaining notes are on the crystal's structure and ground state.", "Its volume ends 7% smaller than in the measured structure from which it began. The calculation leaves out thermal and zero-point expansion."]}, "run_times": {"this_property": ["HSE06 single point with band energies (61 atoms, 18 k-points, bands at 7 k-points): 47 s on 32 vCPUs (Intel Xeon).", "r²SCAN single point, 2 runs (61 atoms): 7 s (18 k-points) and 55 s (80 k-points) on 16 vCPUs.", "r²SCAN single point with band energies, 2 runs (61 atoms, 18 k-points): 29 s (bands at 53 k-points) and 36 s (bands at 77 k-points) on 16 vCPUs (Intel Xeon).", "r²SCAN+SOC single point with band energies (61 atoms, 18 k-points, with a search for the band edges over many further k-points): 29 s on 16 vCPUs (Intel Xeon).", "Together these used 67 vCPU-minutes.", "Of these, the runs added for a study of the band edges with spin–orbit coupling (methods run: r²SCAN, r²SCAN+SOC) used 42 vCPU-minutes.", "A calculation may also rest on runs that weren't added for it."]}}